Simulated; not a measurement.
{"formula": "Tl2MnBr3F", "space_group": "Immm", "property": "refractive index and optical absorption", "method": {"name": "r²SCAN+U+rVV10 by independent particles, moved to HSE06's gap, without excitons, local fields, phonons or spin–orbit coupling", "program": "dft", "known_error": "We have no test on magnets, and in our tests on 54 other crystals with direct gaps over 1.2 eV, it missed the refractive index measured below the gap by 3% on average."}, "notes": ["In a magnet one shift for all transitions is crude, and those within an ion's own shell, which colour many such crystals, are missing. If p, d or f levels of Tl form a band edge, spin–orbit coupling mixes them, which can brighten a weak or forbidden transition, though not one that parity forbids, and can shrink the spread between polarisations.", "The onsets share the error of HSE06's gap. In our tests on 44 magnetic insulators of 3d metals, HSE06 missed the measured gap, mostly an edge of absorption, by 0.7 eV on average, and was usually too wide.", "The remaining notes are on the crystal's structure and ground state.", "In our tests on five chlorides and bromides, the gap in r²SCAN with a U was up to 1.5 eV too narrow. We have tested no fluoride, whose gap may be several eV too narrow.", "With spin–orbit coupling a gap in r²SCAN+U+rVV10 is usually too narrow, so it needn't be nearer the real one than the gap without.", "r²SCAN+U+rVV10 can choose the wrong magnetic order, or give one to a crystal that really has none."], "caution": "Some of these results are doubtful; see the notes after them.", "structure": {"cell": {"a": 4.062, "b": 5.399, "c": 17.322}, "sites": [["Tl", "4i", 0, 0, 0.3492], ["Mn", "2a", 0, 0, 0], ["Br", "2d", 0.5, 0, 0.5], ["Br", "4i", 0, 0, 0.1587], ["F", "2b", 0, 0.5, 0.5]], "relaxed_in": "r²SCAN+U+rVV10 (U = 1.7 eV on Mn)", "starting_structure": "a calculated one from the Alexandria database"}, "values": {"refractive_index_at_long_wavelengths": 2.15, "electronic_permittivity": 4.62, "refractive_index_at_589_nm": 2.25, "refractive_index_at_589_nm_by_polarisation": {"along a": 2.19, "along b": 2.29, "along c": 2.26}, "birefringence_at_long_wavelengths": 0.096, "birefringence_at_589_nm": 0.102, "abbe_number": 15, "onset_of_direct_absorption_at_1_per_μm_eV": 3.17, "onset_above_band_gap_eV": 0.4, "onset_of_direct_absorption_at_10_per_μm_eV": 4.2, "direct_absorption_at_589_nm_per_μm": 0, "efficiency_of_an_ideal_solar_cell_0.5_μm_thick_by_direct_absorption_percent": 2.7}, "ground_state": {"method": "r²SCAN+U+rVV10", "program": "dft", "energy_above_hull_meV_per_atom": 28, "magnetic_order": "antiferromagnetic"}, "notes_on_the_results": {"notes": ["Every transition is moved up by 0.39 eV, which makes the least direct gap 2.77 eV, as in HSE06. That is also its band gap.", "The transition across r²SCAN+U+rVV10's least direct gap is forbidden or nearly so: its Kane energy 2|p|²/m is under 0.01 eV. The first transition at that point whose mean Kane energy is 1 eV or more lies 0.51 eV higher.", "Direct absorption that is under 1 per μm, but can still matter in a thick piece, begins at the least direct gap of 2.77 eV.", "Some polarisation reaches 1 per μm at 3.11 eV, and at 3.83 eV all of them do, a spread of 0.72 eV. By axis, it is first reached at 3.11 eV along a, 3.73 eV along b and 3.83 eV along c.", "Up to 10 eV, the mean ε₂, smoothed by 0.1 eV, has a peak of 8.8 at 5.9 eV.", "Sunlight (AM1.5G) offers 3.3 mA/cm² above the band gap of 2.77 eV, of which a film 500 nm thick on a mirror, with no reflection at its front, absorbs 1.2. With only the radiative loss of a perfect absorber with that gap, a film's efficiency would be 2.7%.", "Spin–orbit coupling, which is left out, narrows the band gap by an estimated 0.28 eV, and may move the onsets by as much. The Abbe number would be lower, with the edge so near to blue light."]}, "run_times": {"this_property": ["HSE06 single point with band energies (14 atoms, 20 k-points, bands at 3 k-points, spin-polarised): 35 s on 16 vCPUs (Intel Xeon).", "PBEsol+U single point (14 atoms, 12 k-points, spin-polarised): 12 s on 4 vCPUs (Intel Xeon).", "HSE06 single point (14 atoms, 20 k-points, spin-polarised): 17 s on 16 vCPUs (Intel Xeon).", "r²SCAN+U+rVV10 single point with independent-particle optics (14 atoms, 144 k-points, 36-point k-mesh for the optics, 148 bands, k·p interpolation between the k-points, spin-polarised): 96 s on 16 vCPUs (Intel Xeon).", "r²SCAN+U+rVV10 single point with independent-particle optics (14 atoms, 144 k-points, 1 k-point for the optics, 36 empty bands, spin-polarised): 54 s on 16 vCPUs (Intel Xeon).", "Together these used 55 vCPU-minutes."]}}